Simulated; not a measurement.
{"formula": "MgCd2NpO6", "space_group": "P2_1/c", "property": "relaxed structure and formation energy", "method": {"name": "r²SCAN+U (U = 1 eV on Np)", "program": "dft", "known_error": "On 18 oxides and halides of Np and Pu in our tests, each left out of the fit of its elements' energies, it missed measured formation enthalpies by 0.04 eV per atom on average, but, partly against estimated enthalpies, it put some halides 0.05 to 0.27 too low."}, "notes": ["A learned potential took the relaxation's first steps, and DFT finished it. No distortion of lower symmetry was looked for, except any that an order of spins or orbitals brings, so the crystal may be unstable against one.", "The values with spin–orbit coupling rest on a further run, with no atom moved and the spins started along c. All the others leave it out.", "The hull is built from a list of measured and predicted phases of these elements, in the same method. Most of those were relaxed by a learned potential and then loosely by DFT, which in a few left the potential's cell as it was.", "The energies of the metals with a U, and of O₂, F₂ and Cl₂, each have a shift that is fitted to measured formation enthalpies.", "A label such as O1 counts that element's sites, in the structure's order.", "The formation energy is relative to hcp Mg, hcp Cd, Np's fitted energy and O₂'s fitted energy.", "Our list of phases has no other structure of this formula, so none was compared.", "The moments on neptunium are the spins alone, without the orbital moment, which opposes the spin and is usually as large or larger. The real moments on neptunium, and their order, may be quite different, or they may vanish.", "Neptunium has no stable isotope, so this crystal is radioactive.", "The formation energy isn't corrected for spin–orbit coupling.", "In our tests on NpO₂ and PuO₂, the gap in r²SCAN+U was 0.9 to 1.4 eV too narrow (against the measured gaps in McCleskey et al., J. Appl. Phys. 113, 013515, 2013).", "With spin–orbit coupling a gap in r²SCAN+U is usually too narrow, so it needn't be nearer the real one than the gap without.", "r²SCAN+U can choose the wrong magnetic order, or give one to a crystal that really has none."], "caution": "Some of these results are doubtful; see the notes after them.", "structure": {"cell": {"a": 5.463, "b": 5.641, "c": 9.682, "beta": 124.31}, "sites": [["Mg", "2a", 0, 0, 0], ["Cd", "4e", 0.2597, 0.0495, 0.7498], ["Np", "2d", 0.5, 0, 0.5], ["O", "4e", 0.1386, 0.0537, 0.25], ["O", "4e", 0.2497, 0.6918, 0.0579], ["O", "4e", 0.3762, 0.1958, 0.0617]], "relaxed_in": "r²SCAN+U (U = 1 eV on Np)", "before_relaxation": {"source": "a calculated one from the Alexandria database", "space_group": "P2_1/c", "cell": {"a": 5.528, "b": 5.704, "c": 9.789, "beta": 124.23}, "sites": [["Mg", "2a", 0, 0, 0], ["Cd", "4e", 0.2591, 0.0475, 0.75], ["Np", "2d", 0.5, 0, 0.5], ["O", "4e", 0.142, 0.052, 0.251], ["O", "4e", 0.2498, 0.692, 0.0563], ["O", "4e", 0.3751, 0.197, 0.0609]]}}, "values": {"formation_energy_eV_per_atom": -2.33, "energy_above_hull_meV_per_atom": 0, "band_gap_eV": 2.6, "gap_is_direct": false, "least_direct_gap_eV": 2.68, "density_g_per_cm3": 7.85, "volume_Å3_per_atom": 12.32, "magnetic_order": "ferromagnetic", "kind_of_order_is_decided_in_this_method": false, "net_moment_μB_per_formula_unit": 1.0, "band_gap_with_spin_orbit_eV": 2.33, "dimensions_of_bonding": 3, "is_polar": false, "nearest_neighbours_Å": {"Np–O": 2.05, "Mg–O": 2.08, "Cd–O": 2.25}, "neighbours": {"Mg": "6 O (2 at 2.08, 2 at 2.10 and 2 at 2.11 Å) [MgO₆ octahedron, angles 86 to 94°]", "Cd": "8 O (4 at 2.25 to 2.33 and 4 at 2.66 to 2.84 Å) [1 more O at 3.34 Å]", "Np": "6 O (4 at 2.05 and 2 at 2.11 Å) [NpO₆ octahedron, angles 87 to 93°]", "O1": "1 Mg at 2.11 Å, 1 Np at 2.11 Å and 2 Cd at 2.25 and 2.33 Å", "O2": "1 Np at 2.05 Å, 1 Mg at 2.08 Å and 3 Cd (1 at 2.28, 1 at 2.67 and 1 at 2.81 Å)", "O3": "1 Np at 2.05 Å, 1 Mg at 2.10 Å and 3 Cd (1 at 2.26, 1 at 2.66 and 1 at 2.84 Å)"}, "shortest_distances_of_other_pairs_Å": {"Mg–Cd": 3.23, "Cd–Np": 3.24, "Cd–Cd": 3.85, "Mg–Np": 3.93}, "lowest_mixture_of_other_formulas": [{"formula": "Cd3NpO6", "space_group": "P2_1/c", "share_of_atoms": 0.5, "formation_energy_eV_per_atom": -1.984, "structure_is_by_analogy": true}, {"formula": "CdNpO4", "space_group": "Cmmm", "share_of_atoms": 0.3, "formation_energy_eV_per_atom": -2.417, "structure_is_by_analogy": true}, {"formula": "MgO", "space_group": "Fm-3m", "share_of_atoms": 0.2, "formation_energy_eV_per_atom": -3.047, "structure_is_from": "the Materials Project"}], "energy_above_that_mixture_meV_per_atom": -4}, "notes_on_the_results": {"notes": ["The lowest orders that were compared lie within 1 meV per magnetic atom of each other, so in this method the crystal would order only below about 10 K, if at all, unless other pairs of spins couple more strongly.", "Through its 6 O, Mg shares faces with 2 Cd, edges with 4 Cd, and corners with 2 Cd and 6 Np. Through its 8 O, Cd shares faces with 1 Mg and 1 Np, edges with 2 Mg, 4 Cd and 2 Np, and corners with 1 Mg, 6 Cd and 1 Np. Through its 6 O, Np shares faces with 2 Cd, edges with 4 Cd, and corners with 6 Mg and 2 Cd.", "The magnetic order is undecided, since the lowest states are too close to rank with confidence.", "Occupations of the f shells' natural orbitals, out of 1 for each spin, with U = 1 eV on Np: Np, majority 1.00, 0.38 × 2, 0.34, 0.15, 0.13, 0.12 and minority 0.27 × 2, 0.24, 0.14, 0.13, 0.12, 0.00. These 5f orbitals are found without spin–orbit coupling, which would mix them, so the real states are combinations of them.", "The electrons with a U may settle in several states, and this is the lowest that a search found in this cell.", "The band gap runs from the top of the valence bands at the zone-boundary point k = (0.5, 0, 0) in the minority spin to the bottom of the conduction bands at Γ in the other. The least direct gap within one spin lies at the zone-boundary point k = (0.5, 0, 0). Here k is in the reciprocal axes of the conventional cell."]}, "run_times": {"relaxation_and_ground_state": ["The learned potential PET-OMat, first guess at the structure, which DFT may not use (20 atoms): 11 s on 4 vCPUs (Intel Xeon).", "r²SCAN+U single point, 9 runs (20 atoms): from 14 s (24 k-points, light settings) to 86 s (36 k-points, spin-polarised) on 4 vCPUs (Intel Xeon), summing to 5.2 min.", "r²SCAN+U single point, 11 runs (spin-polarised): from 20 s (40 atoms, 12 k-points, light settings) to 5.1 min (40 atoms, 100 k-points) on 16 vCPUs (Intel Xeon), summing to 13 min.", "r²SCAN+U search for the lowest filling of the orbitals, 2 runs (20 atoms, 12 k-points, spin-polarised, light settings): 14 s to 4.1 min each on 4 vCPUs (Intel Xeon).", "r²SCAN+U relaxation (20 atoms, 36 k-points, spin-polarised, 7 steps): 2.1 min on 16 vCPUs (Intel Xeon).", "r²SCAN+U single point with band energies, 4 runs (20 atoms, spin-polarised): from 9 s (24 k-points, bands at 16 k-points) to 73 s (200 k-points, bands at 21 k-points) on 16 vCPUs, summing to 3.1 min.", "r²SCAN+U+SOC single point with band energies, 2 runs (20 atoms, 24 k-points): 72 s (bands at 16 k-points) and 12 min (with a search for the band edges over many further k-points) on 16 vCPUs (Intel Xeon).", "Together these used 8.9 vCPU-hours."]}}